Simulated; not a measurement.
{"material": "amorphous Si₄₀Al₃₈B₂₂ oxynitride with 17% N", "nominal_atomic_percent": {"Al": 14.8, "B": 8.57, "N": 10.38, "O": 50.66, "Si": 15.58}, "how_its_cells_were_made": "The learned potential PET-MAD-S 1.6 cooled 6 melts of about 99 atoms (starting temperature 4000 to 4400 K) at 110 to 120 K/ps, with its pressure corrected to DFT's, to 45% of their starting temperature, and then to 300 K in a few ps. VASP, in r²SCAN+rVV10 without spin, then relaxed each glass's atoms and volume at 0 K. Springs kept the hot anions from pairing. So fast a quench leaves more disorder than a real glass has, and the composition may really crystallise or unmix.", "cell": "Number 1 of 6. One cell's values scatter about the glass's.", "atoms_in_the_cell": {"Al": 15, "B": 9, "N": 10, "O": 51, "Si": 15}, "structure": {"method": "A learned potential's quench, last relaxed in r²SCAN+rVV10 by our DFT code.", "cubic_cell_side_angstrom": 10.728, "positions_angstrom": {"Al": [[9.2, 0.51, 0.35], [10.38, 6.66, 2.45], [3.81, 7.91, 3.74], [7.1, 4.57, 8.71], [0.88, 2.0, 9.42], [5.72, 6.67, 5.36], [10.6, 4.09, 1.73], [4.94, 2.23, 7.93], [8.25, 8.16, 4.35], [0.94, 10.2, 7.25], [3.21, 10.14, 2.12], [10.46, 1.77, 5.39], [8.27, 8.43, 9.84], [8.59, 1.84, 2.91], [8.14, 7.21, 7.29]], "B": [[5.4, 9.93, 10.71], [3.98, 5.91, 0.74], [2.18, 5.83, 2.46], [7.73, 3.99, 2.96], [10.11, 10.43, 4.59], [6.22, 2.66, 4.58], [5.84, 5.81, 2.57], [1.92, 1.94, 1.39], [10.14, 6.47, 5.29]], "N": [[7.36, 2.9, 3.78], [0.86, 5.22, 2.84], [2.9, 1.26, 2.33], [4.87, 2.69, 4.02], [0.58, 0.04, 5.43], [3.85, 3.03, 6.72], [2.22, 1.87, 10.71], [8.47, 4.52, 9.95], [9.49, 7.12, 9.14], [5.52, 3.82, 8.49]], "O": [[2.79, 5.46, 1.29], [8.11, 1.03, 1.55], [9.02, 3.64, 2.4], [2.61, 6.8, 3.27], [2.59, 4.05, 4.56], [4.84, 2.27, 0.98], [10.02, 5.69, 0.95], [1.53, 6.7, 9.11], [5.17, 5.74, 1.4], [5.29, 5.17, 5.97], [0.81, 2.66, 1.78], [4.35, 1.24, 9.14], [5.52, 0.47, 2.86], [2.72, 9.87, 6.48], [9.72, 0.9, 3.93], [8.57, 10.06, 10.03], [0.53, 8.85, 10.13], [1.0, 0.87, 8.14], [9.48, 6.77, 4.01], [4.28, 7.86, 5.51], [2.1, 9.11, 1.38], [3.44, 5.53, 7.8], [0.2, 3.56, 8.78], [0.46, 8.62, 7.59], [6.87, 0.79, 7.87], [9.11, 1.37, 6.4], [7.17, 8.99, 3.29], [7.07, 6.07, 7.93], [3.61, 8.08, 8.15], [9.44, 9.33, 4.74], [7.07, 5.17, 2.72], [4.6, 8.92, 2.53], [7.59, 8.78, 8.05], [0.1, 3.34, 4.87], [2.77, 1.38, 5.05], [5.33, 9.72, 6.9], [0.63, 5.85, 5.35], [8.2, 3.09, 7.99], [7.81, 7.12, 0.23], [10.44, 8.25, 1.9], [6.51, 2.3, 5.94], [2.78, 9.59, 3.93], [7.21, 7.52, 5.63], [6.35, 9.57, 0.86], [5.62, 9.69, 9.41], [5.37, 6.61, 3.6], [3.97, 6.48, 10.23], [10.71, 0.01, 1.09], [9.76, 1.92, 10.06], [4.21, 10.52, 0.43], [9.54, 6.83, 6.39]], "Si": [[3.98, 8.85, 6.81], [3.11, 6.67, 8.86], [2.25, 10.63, 5.02], [7.73, 1.88, 6.96], [8.94, 6.07, 10.42], [6.45, 9.94, 8.07], [9.4, 3.32, 9.23], [0.32, 7.78, 8.95], [1.07, 4.56, 4.47], [3.52, 2.83, 5.12], [0.58, 9.26, 0.97], [3.85, 1.41, 10.64], [4.57, 4.51, 7.26], [4.54, 1.79, 2.54], [6.05, 9.7, 2.45]]}}, "density": {"method": "The volume that VASP's r²SCAN+rVV10 gave after the learned potential's quench.", "known_error": "It was 4% from the measured density (root mean square) in 45 oxide glasses and dense films.", "g_per_cm3": 2.53}, "thermal_conductivity": {"method": "Calculated by the harmonic theory of Allen and Feldman, in r²SCAN+rVV10 without spin, by our plane-wave PAW DFT code. That relaxed the cell's atoms again at its volume, to 0.003 eV/Å, and found its force constants by perturbation theory, at 500 eV and Γ. They were interpolated to 4×4×4 wavevectors, with the long-ranged forces of the Born charges. A mode's diffusivity sums its couplings to the others by the heat flux, and we gave that sum's delta function a Gaussian's standard deviation of 1.6 meV, which is four spacings of the lower half of the modes. The modes have Bose–Einstein statistics, and the structure is frozen at every temperature. Anharmonicity, the long free paths of sound waves, any electrons' heat and a film's interfaces are left out.", "known_error": "It usually reads low, and it failed its check on films. For about 55 bulk oxide glasses at room temperature, it gave a median 0.8 of the measured value, and 0.65 to 1.1 for eight in ten. About a quarter of those were measured as diffusivities, which we multiplied by our own heat capacities. For 19 oxide and nitride films the median was 0.8 too, but that range was 0.5 to 1.6, and it predicted the changes between one laboratory's films no better than assuming none. In–Zn and In–Ga–Zn oxides read 0.45 to 0.75, and no oxide of Hf or Zr could be checked. Other temperatures are nearly unchecked, and the cold values can be much lower still, as Si₃N₄'s was at 100 K.", "at_300_k_w_per_m_k": 1.03, "along_x_y_and_z_at_300_k_w_per_m_k": [1.04, 1.02, 1.03], "by_temperature_w_per_m_k": {"100 K": 0.469, "150 K": 0.677, "200 K": 0.831, "250 K": 0.945, "300 K": 1.03, "400 K": 1.15, "500 K": 1.22, "600 K": 1.27}}, "dielectric_response": {"method": "Perturbation theory in r²SCAN+rVV10 by our DFT code, on a shifted 2×2×2 mesh, with the ions' part from the harmonic modes at Γ. One soft mode can dominate that part in a cell.", "known_error": "These weren't themselves checked against measurements. In 356 oxide cells both constants were a median 2% above those of a method in VASP, whose static constant erred by about 25% against measured oxides. That one was 1.6 to 1.8 times too high for five of nine films with much La or Zr, and only 0.4 to 0.6 of the four highest measured constants, those of Nb₂O₅, SrTa₂O₆, LaLuO₃ and a bismuth borate.", "electronic_dielectric_constant": 2.63, "static_dielectric_constant": 6.64, "mean_born_charges_e": {"Al": 2.7, "B": 2.24, "N": -2.02, "O": -1.74, "Si": 3.22}}, "run_times": ["r²SCAN+rVV10 relaxation, perturbation theory with a field and Allen–Feldman sums in our DFT code (100 atoms): 263 s on 16 vCPUs (AMD EPYC)."]}